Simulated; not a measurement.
{"film": "phosphosilicate glass with one P to eight Si", "gas": "NO", "method": "Plane-wave PAW DFT in VASP 6.6.1, at Γ, in fixed periodic cells with one neutral molecule or atom of the gas. The learned potential PET-MAD-S 1.6, with D3, proposed the sites and paths, and chose the optimiser's steps. It knows no spin, so it was shown N₂ in place of NO. The search can therefore miss places where NO takes an electron from the film or reacts with it. Any structure here was then relaxed on r²SCAN+rVV10's own forces, with a cutoff of 400 eV and VASP's standard PAW datasets for most non-metals. Those settings also gave the vibrations, and leave multiple bonds such as N₂'s about 1% too long. Energies are single points at those structures, with more accurate datasets and a cutoff of 600 eV, in r²SCAN+rVV10, rev-vdW-DF2, PBE0-D3(BJ) and r²SCAN. The last lacks long-range dispersion, and any of them may prefer another site or path than the first's. NO is held in its doublet, and DFT tried it both ways round at each proposed place. Energies have no zero-point or thermal term, unless they say so.", "cells": "The film is modelled by 5 periodic cells, with no surface, which were chosen from 12 for a low energy and a wide gap. Each was built from chosen groups, with no dangling bond, by Wooten, Winer and Weaire's bond switching on our own rough springs, at a chosen 2.2 g/cm³, so its chemistry is assumed, and a deposited film has more defects. The learned potential PET-MAD-S 1.6 then relaxed each, with or without a brief anneal, and kept whichever of 50 or more local disturbances lowered it, and r²SCAN+rVV10 relaxed it to zero stress. This case tried 5 of them, with their atoms relaxed again in VASP.", "check_against_measurements": "This case has no verdict of its own. r²SCAN+rVV10's medians, with zero-point energy, were compared with measurements by marks that were set beforehand. Plain, melt-quenched amorphous SiO₂ passes, against silica glass. For He, Ne, H₂, O₂, Ar and N₂ the barriers to diffusion are off by 0.11 eV (14%) on average, and the permeabilities, at 200 to 1,000 °C, by a factor of 5. With Kr too, the permeabilities' activation energies are off by 0.16 eV (19%). Ar's barriers are too high, and O₂'s and N₂'s too low. SiO₂ of ordinary density that was built by bond switching is too open: its permeabilities are about 30 times too high, and their activation energies just miss their mark of 25%. A looser set of four barriers to diffusion, whose real films may differ from these cells, is off by 44%, and misses its mark of 35%. He's in amorphous ZrSiO₄ is within 1%, and water's is too low by under 10% in SiO₂ and by about a quarter in porous SiCOH, but H₂'s in hydrogenated carbon is six times too high. Against membranes that probably have pores or defects, with no mark, the activation energies of He and H₂ in SiC:H are six to eight times too high, and in the most methylated SiCOH, He's is about 20% too high and CO₂'s a third of the measured one. So a deposited film may pass a gas far more easily than these cells do.", "known_errors": "These are of the barrier to permeation in r²SCAN+rVV10, with percentages of the values' mean size. A case's cells scatter by 0.42 eV (37%) on average, as a standard deviation, so a median of five is itself rough. In cells of 22 films, nearly all of light elements, eight k-points or single points in a second code (our DFT code) each moved it by under 0.01 eV (under 1%) on average. Relaxing at the final settings moved it by 0.02 eV (1%), mostly through one cell that fell by a fifth. In the learned potential, eight copies of the cell with one molecule lowered it by 0.04 eV (3%) on average, and by up to 0.12 eV, in the 20 that converged. A harder search from another seed gave the same value, to 0.03 eV, in 24 of 28 cells, a lower one in two, a higher one in one, and no path in one. ", "film_alone": {"atoms_in_a_cell": {"Si": 32, "P": 4, "O": 74}, "density_g_per_cm3": 2.31, "median_gap_at_Γ_eV": {"r²SCAN+rVV10": 5.77, "rev-vdW-DF2": 5.05, "PBE0-D3(BJ)": 7.79, "r²SCAN": 5.9}}, "definitions": "A cell's path is the lowest that was found on which the gas can go on without end, in any one direction, through the periodic film. A window is a narrow place between two voids, and a top is a maximum of the energy along a path. The barrier to permeation is the highest top's energy minus the free gas's, and is negative where the whole path lies below that. The barrier to diffusion is that top's energy minus the cell's lowest site's, for a gas that has come to equilibrium among the sites. The gas has to stay whole, with no new covalent bond, though it may bind to a metal's ion, and H₂O, NH₃, HF and H₂ to any cation. Nothing here includes pinholes, cracks, grain boundaries, pores wider than a cell or transport after a reaction, any of which can carry far more in a real film. The potential searched the windows, dropping any hop in which the gas reacts, and it alone shows that a path joins up. DFT converged those of its tops that could be the highest, and their rivals, and then relaxed to both sides of the highest. A ring is a loop of the film's bonds at that top. The gas is followed in straight lines from the top to the minima on both sides, and may cross the smallest ring well before or after the top, which counts only if that ring is still whole. A larger ring is also named if one was found around the gas at the top. A top's lowest vibration is taken for the one along the path, and is left out. The gas's vibrations are harmonic, with the film held. One whose force constant is negative or under 0.05 eV/Å² is listed as soft, and is raised to that wherever it's used. The film's strain energy is that of its atoms as they stand, with the gas taken away, minus the relaxed film's. Two of the film's atoms count as bonded up to 0.33 Å beyond their covalent radii's sum, but not a metal to a metal, Si or Ge, nor two cations that only share an edge. A bond is listed as broken or made only if their distance also changes by more than 0.5 Å.", "cells_with_a_value": 5, "median_barrier_to_permeation_eV": {"r²SCAN+rVV10": 0.54, "rev-vdW-DF2": 0.74, "PBE0-D3(BJ)": 0.69, "r²SCAN": 0.79}, "methods_with_dispersion_agree_on_that": {"on_the_sign": true, "spread_eV": 0.2, "as_a_percent_of_r²SCAN+rVV10's": 37}, "median_barrier_to_diffusion_eV": {"r²SCAN+rVV10": 0.88, "rev-vdW-DF2": 1.05, "PBE0-D3(BJ)": 0.96, "r²SCAN": 0.92}, "r²SCAN+rVV10's_medians_with_the_gas's_zero-point_energy_eV": {"permeation": 0.58, "diffusion": 0.9}, "rough_permeability": {"about": "By transition-state theory at each cell's highest top alone: (kT/h) × (q_top/q_gas) × exp(−E/kT) × L²/(3V) ÷ RT. E is the barrier to permeation with no zero-point energy, L the path's repeat and V the cell's volume. q_top is the partition function of the gas's vibrations there, less the lowest, and q_gas the free ideal gas's in a unit volume, both from the bottoms of their wells. Every method takes r²SCAN+rVV10's vibrations. For a dilute gas, the flux through a film is this times the difference in pressure, divided by the thickness. It leaves out other paths and tops, tunnelling, the film's own motion and any change in the film on heating. It's therefore uncertain by a power of ten at best, and by many where the barrier is high, the film is cold or the cells differ.", "median_log10_of_mol_per_m_s_Pa": {"25 °C": {"r²SCAN+rVV10": -25.3, "rev-vdW-DF2": -28.7, "PBE0-D3(BJ)": -28.4, "r²SCAN": -29.6}, "200 °C": {"r²SCAN+rVV10": -21.6, "rev-vdW-DF2": -23.8, "PBE0-D3(BJ)": -23.8, "r²SCAN": -24.5}, "400 °C": {"r²SCAN+rVV10": -19.8, "rev-vdW-DF2": -21.3, "PBE0-D3(BJ)": -21.3, "r²SCAN": -21.8}, "900 °C": {"r²SCAN+rVV10": -17.8, "rev-vdW-DF2": -18.7, "PBE0-D3(BJ)": -18.8, "r²SCAN": -19.0}}, "r²SCAN+rVV10's_in_each_cell": {"25 °C": [-29.3, -25.3, -27.6, -25.1, -24.7], "200 °C": [-24.3, -21.6, -23.2, -21.6, -21.4], "400 °C": [-21.7, -19.7, -20.9, -19.8, -19.7], "900 °C": [-18.9, -17.6, -18.4, -17.8, -17.8]}}, "by_cell": {"cell 1": {"search": "The potential tried 74 windows and relaxed 41 hops among 34 sites, in 30,771 force calls. The path repeats after 12.1 Å. DFT was run at 2 of its 6 tops, and at 5 of rival paths. It found a dip beside the highest, and so searched on beyond that.", "highest_top": {"energy_above_the_free_gas_eV": {"r²SCAN+rVV10": 0.76, "rev-vdW-DF2": 0.87, "PBE0-D3(BJ)": 1.01, "r²SCAN": 1.05}, "r²SCAN+rVV10": {"it_is": "a converged saddle", "zero-point_energy_above_the_free_gas's_eV": 0.05, "gas's_wavenumbers_per_cm": [160, 200, 270, 320, 1870], "gas's_bonds_Å": [1.179], "nearest_contacts_Å": "N···O 2.16, O···O 2.63, O···O 2.75, O···O 2.77, N···O 2.78, N···O 2.79", "gas's_Bader_charge": -0.11, "gas's_share_of_its_free_spin": 0.99, "from_its_centre_to_the_untouched_film's_nearest_atom_Å": 1.5, "film's_largest_move_Å": "O 0.91", "film's_strain_energy_eV": 0.49, "film's_bonds_changed": "none", "gas's_atoms_from_its_centre_Å": "N -0.53 -0.32 -0.12; O 0.46 0.28 0.10", "film's_atoms_within_4_Å_of_that_centre": "O -0.12 -0.86 -2.17; O 0.95 -2.02 1.53; O -0.97 1.63 -2.06; O -0.88 -0.53 2.63; P -0.33 0.43 -2.85; O -0.65 2.82 0.25; Si 0.68 -0.94 2.67; O 1.69 0.33 2.43; O -2.07 1.65 1.88; Si -2.33 0.08 2.28; O -3.07 -0.55 1.00; P 1.72 1.87 2.17; O 2.26 2.35 0.92; Si -0.58 3.06 -1.35; O 0.23 2.30 2.50; O 2.98 0.07 -1.70; P -1.06 2.81 1.73; Si 2.08 -2.87 0.76; O 1.03 1.01 -3.37; O 3.16 -1.96 0.00"}}, "barrier_to_diffusion_eV": {"r²SCAN+rVV10": 1.11, "rev-vdW-DF2": 1.13, "PBE0-D3(BJ)": 1.24, "r²SCAN": 1.14}, "the_step_across_that_top_in_r²SCAN+rVV10": {"gas's_move_Å": 1.6, "film's_largest_move_Å": 1.1, "smallest_ring_found_that_the_gas_passes_through": "Si₆P₂O₈", "top_above_the_minima_on_its_two_sides,_at_the_relaxations'_settings_eV": [0.08, 0.16]}}, "cell 2": {"search": "The potential tried 72 windows and relaxed 47 hops among 42 sites, in 27,328 force calls. The path repeats after 11.4 Å. DFT was run at 1 of its 4 tops, and at 3 of rival paths.", "highest_top": {"energy_above_the_free_gas_eV": {"r²SCAN+rVV10": 0.54, "rev-vdW-DF2": 0.74, "PBE0-D3(BJ)": 0.67, "r²SCAN": 0.79}, "r²SCAN+rVV10": {"it_is": "a converged saddle", "zero-point_energy_above_the_free_gas's_eV": 0.04, "gas's_wavenumbers_per_cm": [110, 160, 190, 280, 1980], "gas's_bonds_Å": [1.164], "nearest_contacts_Å": "O···O 2.51, N···O 2.56, N···O 2.57, O···O 2.80, O···O 2.86, O···O 2.98", "gas's_Bader_charge": -0.02, "gas's_share_of_its_free_spin": 0.97, "from_its_centre_to_the_untouched_film's_nearest_atom_Å": 2.22, "film's_largest_move_Å": "O 0.42", "film's_strain_energy_eV": 0.29, "film's_bonds_changed": "none", "gas's_atoms_from_its_centre_Å": "N -0.40 -0.26 -0.40; O 0.35 0.22 0.35", "film's_atoms_within_4_Å_of_that_centre": "O -0.24 2.11 -1.35; O 1.71 -1.87 0.07; O -1.71 -0.99 1.69; O -1.93 1.59 1.40; Si -2.75 0.22 1.47; O 0.26 2.87 1.27; Si 1.41 -2.44 1.55; O 1.51 -1.27 2.65; Si 0.10 3.31 -0.29; O -0.11 0.25 -3.34; Si -0.84 2.34 2.35; O -0.08 -3.06 1.60; Si -0.26 1.84 -2.94; Si -1.56 -2.56 1.96; Si 2.70 -2.23 -1.14; O -3.69 -0.12 0.18; O -0.23 1.34 3.47; O 3.57 -0.91 -1.54"}}, "barrier_to_diffusion_eV": {"r²SCAN+rVV10": 0.88, "rev-vdW-DF2": 1.05, "PBE0-D3(BJ)": 0.96, "r²SCAN": 0.92}, "the_step_across_that_top_in_r²SCAN+rVV10": {"gas's_move_Å": 7.5, "film's_largest_move_Å": 0.1, "smallest_ring_found_that_the_gas_passes_through": "Si₁₀PO₁₁", "larger_ring_found_around_the_gas_at_the_top": "Si₁₂PO₁₃", "top_above_the_minima_on_its_two_sides,_at_the_relaxations'_settings_eV": [0.88, 0.91]}}, "cell 3": {"search": "The potential tried 72 windows and relaxed 39 hops among 45 sites, in 34,320 force calls. The path repeats after 11.5 Å. DFT was run at 4 of its 5 tops, and at 2 of rival paths. It found a dip beside the highest, and so searched on beyond that.", "highest_top": {"energy_above_the_free_gas_eV": {"r²SCAN+rVV10": 0.65, "rev-vdW-DF2": 0.76, "PBE0-D3(BJ)": 0.87, "r²SCAN": 0.94}, "r²SCAN+rVV10": {"it_is": "a converged saddle", "zero-point_energy_above_the_free_gas's_eV": 0.05, "gas's_wavenumbers_per_cm": [150, 230, 240, 250, 1990], "gas's_bonds_Å": [1.163], "nearest_contacts_Å": "N···O 2.53, O···O 2.59, O···O 2.60, N···O 2.67, O···O 2.69, O···O 2.72", "gas's_Bader_charge": -0.04, "gas's_share_of_its_free_spin": 0.96, "from_its_centre_to_the_untouched_film's_nearest_atom_Å": 1.48, "film's_largest_move_Å": "O 1.61", "film's_strain_energy_eV": 0.51, "film's_bonds_changed": "none", "gas's_atoms_from_its_centre_Å": "N 0.42 -0.39 -0.23; O -0.37 0.34 0.20", "film's_atoms_within_4_Å_of_that_centre": "O -1.19 -0.55 -2.18; O 0.60 -0.58 2.53; O 2.42 0.69 1.18; O -1.93 -0.90 1.86; O 0.51 2.63 1.05; O -0.21 2.52 -1.43; Si -0.92 -0.33 2.97; P -0.27 -1.51 -2.76; O 2.40 0.98 -1.90; O 0.30 -2.64 -1.83; Si 2.09 2.28 1.10; Si 2.17 -0.23 2.49; Si -0.37 3.37 -0.08; O 1.04 -0.87 -3.37; O -1.19 1.23 3.21; Si 1.76 0.62 -3.38; Si -2.80 -2.21 1.51; O -1.92 3.46 0.36"}}, "barrier_to_diffusion_eV": {"r²SCAN+rVV10": 1.05, "rev-vdW-DF2": 1.13, "PBE0-D3(BJ)": 1.2, "r²SCAN": 1.1}, "the_step_across_that_top_in_r²SCAN+rVV10": {"gas's_move_Å": 2.4, "film's_largest_move_Å": 0.5, "smallest_ring_found_that_the_gas_passes_through": "Si₉O₉", "larger_ring_found_around_the_gas_at_the_top": "Si₉PO₁₀", "top_above_the_minima_on_its_two_sides,_at_the_relaxations'_settings_eV": [0.01, 0.22]}}, "cell 4": {"search": "The potential tried 71 windows and relaxed 13 hops among 26 sites, in 16,146 force calls. The path repeats after 11.9 Å. DFT was run at 1 of its 2 tops, and at 0 of rival paths. It found a dip beside the highest, and so searched on beyond that.", "highest_top": {"energy_above_the_free_gas_eV": {"r²SCAN+rVV10": 0.51, "rev-vdW-DF2": 0.72, "PBE0-D3(BJ)": 0.66, "r²SCAN": 0.77}, "r²SCAN+rVV10": {"it_is": "a converged saddle", "zero-point_energy_above_the_free_gas's_eV": 0.05, "gas's_wavenumbers_per_cm": [160, 190, 240, 300, 1940], "gas's_bonds_Å": [1.169], "nearest_contacts_Å": "N···O 2.55, N···O 2.55, N···O 2.56, O···O 2.71, O···O 2.71, N···O 2.74", "gas's_Bader_charge": -0.05, "gas's_share_of_its_free_spin": 0.97, "from_its_centre_to_the_untouched_film's_nearest_atom_Å": 2.04, "film's_largest_move_Å": "O 0.57", "film's_strain_energy_eV": 0.35, "film's_bonds_changed": "none", "gas's_atoms_from_its_centre_Å": "N 0.43 -0.31 -0.33; O -0.38 0.27 0.29", "film's_atoms_within_4_Å_of_that_centre": "O 1.97 0.05 1.68; O 1.95 1.74 -0.24; O 0.00 -1.95 1.81; O -1.13 -0.91 -2.26; O -0.13 1.50 -2.31; Si -1.51 0.66 -2.30; Si 1.52 -1.47 2.09; O -2.57 0.98 -1.13; P 2.66 1.20 0.91; O -3.08 -0.58 1.02; Si -3.35 0.84 0.28; O 2.48 -2.47 1.26; Si -2.06 -2.19 -2.26; O -1.47 3.47 -0.27; O -2.97 2.06 1.27; O -1.46 -3.36 -1.36; O -0.77 3.07 2.34"}}, "barrier_to_diffusion_eV": {"r²SCAN+rVV10": 0.87, "rev-vdW-DF2": 0.96, "PBE0-D3(BJ)": 0.9, "r²SCAN": 0.87}, "the_step_across_that_top_in_r²SCAN+rVV10": {"gas's_move_Å": 3.9, "film's_largest_move_Å": 0.5, "smallest_ring_found_that_the_gas_passes_through": "Si₉PO₁₀", "top_above_the_minima_on_its_two_sides,_at_the_relaxations'_settings_eV": [0.24, 0.88]}}, "cell 5": {"search": "The potential tried 71 windows and relaxed 49 hops among 53 sites, in 31,863 force calls. The path repeats after 11.6 Å. DFT was run at 1 of its 4 tops, and at 1 of rival paths.", "highest_top": {"energy_above_the_free_gas_eV": {"r²SCAN+rVV10": 0.48, "rev-vdW-DF2": 0.61, "PBE0-D3(BJ)": 0.69, "r²SCAN": 0.75}, "r²SCAN+rVV10": {"it_is": "a converged saddle", "zero-point_energy_above_the_free_gas's_eV": 0.05, "gas's_wavenumbers_per_cm": [170, 240, 260, 310, 1900], "gas's_bonds_Å": [1.173], "nearest_contacts_Å": "N···O 2.37, O···O 2.62, N···O 2.63, O···O 2.65, N···O 2.69, N···P 2.91", "gas's_Bader_charge": -0.07, "gas's_share_of_its_free_spin": 0.97, "from_its_centre_to_the_untouched_film's_nearest_atom_Å": 2.25, "film's_largest_move_Å": "O 0.49", "film's_strain_energy_eV": 0.34, "film's_bonds_changed": "none", "gas's_atoms_from_its_centre_Å": "N -0.54 -0.17 -0.27; O 0.47 0.15 0.24", "film's_atoms_within_4_Å_of_that_centre": "O -0.66 1.08 -2.28; O -1.23 1.02 2.08; O 1.58 -0.94 -1.88; O -0.98 2.49 -0.24; O -0.07 -2.73 -0.67; O -0.53 -1.58 2.35; Si 1.45 -2.31 -1.03; Si -1.19 2.44 1.36; P -1.39 2.20 -1.71; Si -0.66 -0.14 3.06; O 2.34 -2.10 0.30; O 0.83 0.25 3.53; Si 2.89 -0.14 -2.40; O 0.07 3.30 1.93; O 3.38 1.09 -1.46; Si -1.38 -3.46 -1.25; O -2.67 -2.50 -1.52; O -2.96 2.07 -1.62"}}, "barrier_to_diffusion_eV": {"r²SCAN+rVV10": 0.8, "rev-vdW-DF2": 0.87, "PBE0-D3(BJ)": 0.92, "r²SCAN": 0.83}, "the_step_across_that_top_in_r²SCAN+rVV10": {"gas's_move_Å": 3.1, "film's_largest_move_Å": 0.9, "smallest_ring_found_that_the_gas_passes_through": "Si₈PO₉", "larger_ring_found_around_the_gas_at_the_top": "Si₉PO₁₀", "top_above_the_minima_on_its_two_sides,_at_the_relaxations'_settings_eV": [0.54, 0.09]}}}, "run_times": ["r²SCAN+rVV10 relaxation and vibrations of the free gas, in VASP (2 atoms): 623 s on 16 vCPUs (Intel Xeon).", "single points in r²SCAN+rVV10, then rev-vdW-DF2, then r²SCAN, then PBE0-D3(BJ), in VASP, 16 runs (2 to 112 atoms): 379 to 3,688 s each on 16 vCPUs (AMD EPYC, Intel Xeon).", "r²SCAN+rVV10 relaxation of the film alone, in VASP, 10 runs (110 atoms): 235 to 1,952 s each on 16 vCPUs (AMD EPYC, Intel Xeon).", "the search for sites and paths with the learned potential PET-MAD-S 1.6, 5 runs (112 atoms): 3,282 to 6,702 s each on 16 vCPUs (AMD EPYC, Intel Xeon).", "r²SCAN+rVV10 relaxation of the gas at a site, in VASP, 34 runs (112 atoms): 284 to 2,157 s each on 16 vCPUs (AMD EPYC, Intel Xeon).", "r²SCAN+rVV10 search for the saddle at a top, in VASP, 43 runs (112 atoms): 816 to 4,373 s each on 16 vCPUs (AMD EPYC, Intel Xeon).", "r²SCAN+rVV10 relaxations from both sides of the highest top, in VASP, 5 runs (112 atoms): 1,984 to 4,586 s each on 16 vCPUs (AMD EPYC).", "single points in r²SCAN+rVV10, in VASP, 10 runs (110 atoms): 180 to 421 s each on 16 vCPUs (AMD EPYC, Intel Xeon).", "r²SCAN+rVV10 vibrations of the gas in the held film, in VASP, 10 runs (112 atoms): 1,587 to 5,192 s each on 16 vCPUs (AMD EPYC, Intel Xeon)."]}